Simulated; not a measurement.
{"formula": "Na2TlIrF8", "space_group": "Cmmm", "property": "magnetic ground state among collinear orders", "method": {"name": "r²SCAN", "program": "dft", "known_error": "On insulators without a U in our tests, it told rightly whether a magnet has a net moment or is an antiferromagnet in 124 of 135, missed measured ordered moments by 0.4 μB on average, and gave an order to 9 of 22 that really have none. Its competing phases and elements may have used any of our builds. Put on one zero, their energies agreed within 0.13 meV per atom in nine of ten, but about one magnetic run in fifty ended in another state."}, "notes": ["The values leave out spin–orbit coupling.", "With spin–orbit coupling a gap in r²SCAN is usually too narrow, so it needn't be nearer the real one than the gap without."], "caution": "Some of these results are doubtful; see the notes after them.", "structure": {"cell": {"a": 6.995, "b": 7.165, "c": 6.87}, "sites": [["Na", "4k", 0, 0, 0.2631], ["Tl", "2b", 0.5, 0, 0], ["Ir", "2c", 0.5, 0, 0.5], ["F", "4g", 0.1991, 0, 0], ["F", "4h", 0.2152, 0, 0.5], ["F", "8n", 0, 0.3211, 0.2764]], "relaxed_in": "r²SCAN", "starting_structure": "a calculated one from the Alexandria database"}, "values": {"magnetic_order": "none", "kind_of_order_is_decided_in_this_method": true, "net_moment_μB_per_formula_unit": 0.0}, "ground_state": {"method": "r²SCAN", "program": "dft", "energy_above_hull_meV_per_atom": 62}, "notes_on_the_results": {"notes": ["The crystal's relaxation began in space group P2/m with 12 atoms in the primitive cell, and ended within 0.03 Å of the higher symmetry of space group Cmmm.", "No moments survive from a start with parallel spins.", "In our tests on compounds of Rh, Ir, Pd, Pt or Au with oxygen or a halogen, so narrow a gap in r²SCAN was typically 45 to 65% narrower than HSE06's, which may itself be too wide."]}}